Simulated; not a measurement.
{"formula": "MgZr2Ni2", "space_group": "P4/mbm", "property": "electric field gradients and quadrupole couplings", "method": {"name": "r²SCAN", "program": "our DFT code", "known_error": "In our tests on 74 crystals, 83 quadrupole couplings of various elements lay typically 10% from the measured ones, and within 25% four times in five, though small ones can be far off."}, "notes": ["The gradients are for atoms at rest. Vzz is the tensor's principal value of largest size. A coupling is the size of eQVzz/h, for the isotope's tabulated quadrupole moment Q (Stone, IAEA, INDC(NDS)-0833, 2021).", "The gradient at Ni is less sure than the known error says. In our repeats of gradients over 0.3 × 10²¹ V/m² that passed our other checks, our DFT code's and VASP's sizes differed by over a quarter at 17 of 48 sites of Ni and 12 of 44 of Ir, against 4% of all others."], "caution": "Some of these results are doubtful; see the notes after them.", "values": {"sites": {"Mg": {"Vzz_1e21_V_per_m2": 1.35, "asymmetry": 0.0, "Vzz_axis": "along c (towards a neighbouring Mg)", "isotope": "25Mg", "quadrupole_coupling_size_MHz": 6.5, "highest_NQR_line_MHz": 1.95}, "Zr": {"Vzz_1e21_V_per_m2": -5.62, "asymmetry": 0.07, "isotope": "91Zr", "quadrupole_coupling_size_MHz": 23.9, "highest_NQR_line_MHz": 7.17}, "Ni": {"Vzz_1e21_V_per_m2": 5.09, "asymmetry": 0.31, "isotope": "61Ni", "quadrupole_coupling_size_MHz": 19.9, "highest_NQR_line_MHz": 10.1}}}, "structure": {"cell": {"a": 7.287, "c": 3.218}, "sites": [["Mg", "2a", 0, 0, 0], ["Zr", "4h", 0.1669, 0.6669, 0.5], ["Ni", "4g", 0.3744, 0.8744, 0]], "relaxed_in": "r²SCAN", "starting_structure": "a calculated one from the Open Quantum Materials Database"}, "ground_state": {"method": "r²SCAN", "program": "our DFT code", "energy_above_hull_meV_per_atom": 0, "magnetic_order": "none"}, "notes_on_the_results": {"notes": ["At Zr and Ni, a coarser mesh of k-points may change the gradient by up to a quarter, or by 0.04 × 10²¹ V/m² where it is small."]}, "run_times": {"this_property": ["Our DFT code, r²SCAN single point with electric field gradients (10 atoms, 2,304 k-points): 18 s on 16 vCPUs (AMD EPYC).", "Our DFT code, r²SCAN single point with electric field gradients (10 atoms, 1,078 k-points): 29 s on 4 vCPUs (AMD EPYC).", "Together these used 6.7 vCPU-minutes."]}}